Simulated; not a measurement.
{"reaction": "NiF → Ni + F", "what": "Loss of F from nickel monofluoride as a radical, in the gas", "about": "Each species is calculated as one uncharged molecule in vacuum, in its lowest form found, whatever its form in a real solid, liquid or vapour. Molecules are chosen to fill series, and some have never been made.", "series": ["Loss of F from MF as a radical, in the gas", "Loss of X from NiX as a radical, in the gas"], "method": {"program": "The DFT code, in Gaussian basis sets, with all electrons and scalar relativity (X2C).", "structures": "Shapes, conformers and spins were searched with the learned potential OrbMol-v2. The lowest few of each spin were then relaxed in PBE0-D3(BJ), which also gave the harmonic vibrations. That used x2c-TZVPPall on C and H, and the energies' basis on other atoms.", "energies": "Single points on those structures, each with a search for lower electronic states, in x2c-TZVPPall (quadruple zeta from K on) with added diffuse functions, and with no counterpoise correction. Open shells are unrestricted, and so is a singlet where that lowers it. Each species has the spin that is lowest in ωB97M-V, which is the main method. ωB97M(2) is a double hybrid. Its second-order term can fail badly for a partly filled d shell, above all in the first row.", "CCSD(T)": "On restricted Hartree–Fock orbitals, in x2c-TZVPPall, plus MP2's change on going to x2c-QZVPPall with added diffuse functions. Hf to Hg instead have cc-pwCVTZ-PP and cc-pwCVQZ-PP, with core potentials. The valence is correlated, with any shells just under it, and the rest is frozen. It isn't extrapolated to a complete basis. Where CCSD(T)'s reference wasn't Hartree–Fock's lowest determinant, both runs of MP2 kept that reference, by maximum overlap. ", "thermal_terms": "An ideal gas at 1 bar, of rigid rotors with PBE0-D3(BJ)'s unscaled harmonic vibrations. The entropy of modes under about 100 cm⁻¹ is damped by Grimme's formula. Only one conformer counts, so entropies and free energies of floppy molecules are rough. All the methods share these terms, and the spin–orbit shift.", "charges_and_bond_orders": "Intrinsic charges and spin populations come from the DFT code's own form of intrinsic atomic orbitals, and bond orders are Wiberg–Mayer indices in similar orbitals.", "spin_orbit_coupling": "Only degenerate radicals' first-order lowering is counted, from their PBE0 orbitals, or for a free atom from the DFT code's built-in PBE atom."}, "check_against_measurements": "On 30 measured transition metals' bond enthalpies (nearly all to F, Cl or methyl, and none of them to Zr or Hf), ωB97M-V is off by a mean of 18 kJ/mol (4.8%), and passes the marks that were set beforehand. Its changes between like molecules are 23% off, and 47 of the 49 clear ones have the right sign. The other methods' mean errors are PBE0-D3(BJ) 3.7%, r²SCAN-D4 6.2%, ωB97M(2) 5.3%, CCSD(T) 3.8% on 25. CCSD(T)'s leaves out 1 case with a free Cu atom or opposed spins, withheld by a rule made after this check showed that such values can be far off.", "check_of_the_search": "Of 139 random reactions that were searched again, with 2.5 times the effort and other random starts, 0 of 263 species and 2 of 32 saddles came out over 4 kJ/mol lower. The largest fall in a barrier was 41 kJ/mol (13%). The reaction enthalpies moved by a mean of 0.1 kJ/mol (0.04%). That leaves out 1 whose repeat hadn't ended.", "doubts": ["Some of these results are doubtful; see the notes after them."], "products_less_reactants": {"enthalpy_at_298_K_kJ_per_mol": {"ωB97M-V": 417.1, "PBE0-D3(BJ)": 406.4, "r²SCAN-D4": 425.9, "ωB97M(2)": 447.6, "CCSD(T)": 407.9}, "agreement": "The 5 values agree on its sign. They span 41 kJ/mol, or 10% of ωB97M-V's.", "its_parts_kJ_per_mol": {"ωB97M-V electronic energy": 422.7, "spin–orbit shift": -5.1, "PBE0-D3(BJ) zero-point energy": -3.8, "heating to 298 K": 3.4}, "PBE0-D3(BJ)_entropy_at_298_K_J_per_mol_K": 102, "ωB97M-V_Gibbs_energy_at_1_bar_kJ_per_mol": {"298 K": 387, "500 K": 365, "700 K": 344}, "D3(BJ)_dispersion's_part_of_PBE0's_value_kJ_per_mol": 1.0}, "the_broken_bond_in_PBE0-D3(BJ)": {"ligand": "F", "distances_Å": {"Ni–F": 1.731}, "bond_order": 0.58, "relaxed_force_constant_N_per_m": 349, "ligand's_intrinsic_charge_e": -0.7, "ligand's_Bader_charge_e": -0.69, "electronic_energy_to_part_the_unrelaxed_fragments_kJ_per_mol": 412, "their_relaxation_afterwards_kJ_per_mol": {"the rest": 0, "the ligand": 0}}, "ceilings_on_the_rate": {"method": "A rough ceiling, as no path was searched: the equilibrium constant, times the rate at which the two products would rejoin if every collision of hard spheres 5 Å across did so, and at most kT/h. A barrier to rejoining, a change of spin or the need to line up makes the real rate lower, perhaps by powers of ten. It's the forward rate alone, in the high-pressure limit, so a small molecule at a reactor's pressure can be far slower, and a surface far faster. The rates aren't checked against measurements, and an error of 10 kJ/mol changes one 8-fold at 300 °C. The methods share their entropies, whose error can be tenfold too, and isn't in the spread.", "200 °C": {"log10_of_the_rate_per_s": {"ωB97M-V": -30.7, "PBE0-D3(BJ)": -29.5, "r²SCAN-D4": -31.6, "ωB97M(2)": -34.0, "CCSD(T)": -29.6}, "spread_across_methods_in_powers_of_ten": 4.5, "in_ωB97M-V": {"set_by": "the products' parting", "ΔH_kJ_per_mol": 419, "log10_of_the_prefactor_of_exp(−ΔH/RT)_per_s": 15.5}}, "300 °C": {"log10_of_the_rate_per_s": {"ωB97M-V": -22.6, "PBE0-D3(BJ)": -21.7, "r²SCAN-D4": -23.4, "ωB97M(2)": -25.4, "CCSD(T)": -21.8}, "spread_across_methods_in_powers_of_ten": 3.7, "in_ωB97M-V": {"set_by": "the products' parting", "ΔH_kJ_per_mol": 419, "log10_of_the_prefactor_of_exp(−ΔH/RT)_per_s": 15.6}}, "400 °C": {"log10_of_the_rate_per_s": {"ωB97M-V": -17.0, "PBE0-D3(BJ)": -16.2, "r²SCAN-D4": -17.7, "ωB97M(2)": -19.3, "CCSD(T)": -16.3}, "spread_across_methods_in_powers_of_ten": 3.2, "in_ωB97M-V": {"set_by": "the products' parting", "ΔH_kJ_per_mol": 420, "log10_of_the_prefactor_of_exp(−ΔH/RT)_per_s": 15.6}}}, "species": [{"species": "NiF", "name": "nickel monofluoride", "formula": "FNi", "spin": "doublet", "⟨S²⟩_in_ωB97M-V": 0.759, "spins_tried": ["doublet", "quartet"], "starts_relaxed": {"by the learned potential": 18, "by DFT, until clearly higher": 2}, "in_PBE0-D3(BJ)": {"bonds_to_the_centre": [{"ligand": "F", "count": 1, "distances_Å": {"Ni–F": 1.731}, "bond_order": 0.58, "relaxed_force_constant_N_per_m": 349, "ligand's_intrinsic_charge_e": -0.7}], "centre's_charge_e": {"intrinsic": 0.7, "Bader": 0.69}, "centre's_intrinsic_spin_population": 0.92, "dipole_moment_D": 4.63, "highest_filled_level_eV": -6.35, "orbital_gap_eV": 3.24, "zero_point_energy_kJ_per_mol": 3.8, "entropy_at_298_K_J_per_mol_K": 233, "strongest_harmonic_infrared_bands_[cm⁻¹,km/mol]": [[642, 88]], "atoms_Å": "Ni 0.000 0.000 0.000; F 0.340 0.693 1.549"}}, {"species": "Ni", "name": "nickel atom", "formula": "Ni", "spin": "triplet", "⟨S²⟩_in_ωB97M-V": 2.003, "spins_tried": ["singlet", "triplet"], "electronic_energies_of_other_low_spins_over_this_one_kJ_per_mol": {"broken-symmetry singlet (a mixture of spins, with ⟨S²⟩ = 1.00 in ωB97M-V)": {"ωB97M-V": 23.7, "PBE0-D3(BJ)": 16.1, "r²SCAN-D4": 34.2, "ωB97M(2)": -5.8}}, "in_PBE0-D3(BJ)": {"centre's_intrinsic_spin_population": 2.0, "dipole_moment_D": 0.0, "highest_filled_level_eV": -5.44, "orbital_gap_eV": 2.81, "zero_point_energy_kJ_per_mol": 0.0, "entropy_at_298_K_J_per_mol_K": 176, "atoms_Å": "Ni 0.000 0.000 0.000"}}, {"species": "F", "name": "fluorine atom", "formula": "F", "smiles": "[F]", "spin": "doublet", "⟨S²⟩_in_ωB97M-V": 0.752}], "notes_on_the_results": {"doubts": ["The methods disagree on the spin of Ni: the broken-symmetry singlet (a mixture of spins, with ⟨S²⟩ = 1.00 in ωB97M-V) is lower in ωB97M(2). Every value is for the triplet.", "CCSD(T) is unsure for NiF, whose T1 diagnostic is 0.068.", "The DFT code warned of NiF in ωB97M-V (unstable start), so that method's value is less sure.", "The DFT code warned of NiF in ωB97M(2) (unstable start), so that method's value is less sure.", "The DFT code warned of NiF in r²SCAN-D4 (unstable start), so that method's value is less sure.", "The DFT code warned of NiF in CCSD(T) (reference not lowest), so that method's value is less sure."]}, "run_times": ["search over shapes, conformers and spins, with the learned potential OrbMol-v2 (2 atoms): 8 s on 4 vCPUs (Intel Xeon).", "PBE0-D3(BJ) relaxations and vibrations, in the DFT code, 3 runs (1 to 2 atoms): 4 to 106 s each on 4 vCPUs (AMD EPYC, Intel Xeon).", "single points in four functionals, with PBE0's charges and bond orders, in the DFT code, 4 runs (1 to 2 atoms): 3 to 88 s each on 4 vCPUs (AMD EPYC, Intel Xeon).", "CCSD(T) in a triple-zeta basis, and MP2 in a quadruple-zeta one, in the DFT code, 4 runs (1 to 2 atoms): 4 to 75 s each on 4 vCPUs (AMD EPYC, Intel Xeon).", "PBE0-D3(BJ) single points of the two unrelaxed fragments, in the DFT code (1 atoms): 8 s on 4 vCPUs (AMD EPYC)."]}